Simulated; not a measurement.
{"formula": "Li3TaO4", "space_group": "C2/c", "property": "point defect", "of": {"defect": "interstitial H"}, "method": {"name": "r²SCAN supercell at one k-point, searched from several starting structures in PBEsol, corrected for its size, and set against HSE06's band edges", "program": "VASP 6.6.1, with our DFT code for the band edges and the permittivity, and pydefect 0.10.1 for the correction", "known_error": "Hydrogen's levels were 0.07 eV from measured ones on average in eight semiconductors, though in wide gaps it came out deep where a shallow state is also seen; formation energies were 0.5 eV off for Schottky and Frenkel pairs, nearly all in halides, and a like calculation of neutral oxygen vacancies was 0.8 eV off."}, "notes": ["Charges from +1 to −1 were calculated, in a supercell of 128 atoms whose images lie 9.3 Å apart. There, at one mean-value k-point, away from Γ, VASP relaxed eleven defect structures with PBEsol, and then, with r²SCAN, the best at each charge that the defect held. A relaxation stops, often at its first step in the second functional, once it is predicted to gain under 4 meV more in the first or 8 meV in the second, and that gain is counted. One that runs out of steps may have up to 50 meV left. The size correction (after Kumagai and Oba) uses a static permittivity of 14 to 21 by axis.", "Only its likeliest places were calculated, so a lower one may have been missed. Only the nearest neighbours are listed, so longer bonds may be left out. In such a compound of Ta, HSE06's gap may be too wide as well as too narrow, and the levels' depths err with it. The edges' error also passes into the formation energies of charged states, and of those with a shallow or localised carrier.", "The remaining notes are on the crystal's structure and ground state.", "In a wide-gap oxide of Ti, V, Nb, Ta, Mo or W, the gap in r²SCAN is typically 0 to 15% below the measured edge of absorption, by our tests."], "values": {"host_band_gap_eV": 6.21, "stable_charges": [1, -1], "transition_levels": [{"charges": "+1/-1", "above_valence_band_eV": 4.65, "below_conduction_band_eV": 1.56}], "formation_energy_with_fermi_level_at_valence_band_top_eV": {"+1": -2.11, "0": 3.27, "-1": 7.19}, "formation_energy_with_fermi_level_in_mid_gap_eV": 1.0, "growth_for_these_energies": {"favours_the_defect": "most", "chemical_potentials_from_elements_at_0_K_eV": {"H": -0.71}, "in_equilibrium_with": ["H₂ gas at 1000 K and 1 bar"]}}, "structure": {"cell": {"a": 8.478, "b": 8.494, "c": 9.28, "beta": 117.06}, "sites": [["Li", "8f", 0.0413, 0.1023, 0.1251], ["Li", "8f", 0.1809, 0.3767, 0.3637], ["Li", "8f", 0.1869, 0.1186, 0.8862], ["Ta", "8f", 0.0796, 0.3583, 0.6248], ["O", "8f", 0.0578, 0.3904, 0.1126], ["O", "8f", 0.0606, 0.1372, 0.6179], ["O", "8f", 0.1657, 0.3762, 0.8625], ["O", "8f", 0.1956, 0.1249, 0.3678]], "relaxed_in": "r²SCAN", "starting_structure": "a measured one from the Crystallography Open Database"}, "ground_state": {"method": "r²SCAN", "program": "our DFT code", "energy_above_hull_meV_per_atom": 0, "magnetic_order": "none"}, "notes_on_the_results": {"notes": ["Aligned by the mean electrostatic potential, HSE06's valence-band top lies 0.76 eV below r²SCAN's, and its conduction-band bottom 0.32 eV above r²SCAN's, whose gap is 5.13 eV with the supercell's settings. These values leave out spin–orbit coupling, which narrows the ground state's gap by 0.05 eV. Unless it is said below, a deep level stays put while those edges move, so its depth changes by that edge's shift.", "The level (+1/−1) takes more than one electron at once (negative U), and there the charge 0 lies 0.72 eV higher.", "At a charge of +1, it has 1 O at 0.98 Å. At a charge of −1, it has 1 Ta at 1.74 Å, 3 Li at 1.87 to 1.92 Å and 2 O at 1.97 to 2.09 Å.", "H₂ is taken as no richer than at 1000 K and 1 bar, and all else is at 0 K. Steam and hydrogen's other gaseous compounds are counted only as solids at 0 K, so in a crystal that hydrogen reduces easily the true formation energy is higher. With the Fermi level less than 2.11 eV above the valence-band top its energy is below zero, so it would form until it had pushed the Fermi level back."]}, "run_times": {"this_property": ["Our DFT code, r²SCAN single point (32 atoms, 32 k-points): 11 s on 4 vCPUs (AMD EPYC).", "Our DFT code, HSE06 single point with band energies (32 atoms, 18 k-points, bands at 3 k-points): 64 s on 16 vCPUs (AMD EPYC).", "Our DFT code, r²SCAN single point with band energies (32 atoms, 72 k-points, bands at 4 k-points): 7 s on 16 vCPUs (AMD EPYC).", "Our DFT code, r²SCAN DFPT Γ-point phonons, permittivity and Born charges with their ground state (32 atoms, 32 k-points, further k-points of its own for the field's response): 52 s on 16 vCPUs (AMD EPYC).", "pydefect, finite-size charge corrections, 11 runs: 2 to 4 s each on 4 vCPUs, summing to 33 s.", "Its runs, timed or not, include those on the perfect crystal, and any on an element, but not those behind its hull of competing phases."]}}